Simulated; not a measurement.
{"formula": "K4NaCd3F12", "space_group": "Im-3m", "property": "magnetic ground state among collinear orders", "method": {"name": "r²SCAN", "program": "dft", "known_error": "On oxides and halides that come out as metals without a U in our tests, it told rightly whether a magnet has a net moment or is an antiferromagnet in 25 of 44, and gave moments to 32 of 38 that have no magnetic order. Its competing phases and elements may have used any of our builds. Put on one zero, their energies agreed within 0.13 meV per atom in nine of ten, but about one magnetic run in fifty ended in another state."}, "notes": ["The moments are spins alone, and a site's is that within a sphere whose radius is about 0.4 of its atom's shortest bond.", "A label such as F1 counts that element's sites, in the structure's order.", "Without a U, r²SCAN can turn an insulating oxide or halide with moments into a metal.", "r²SCAN can give a metal moments that are too large, or that the real one lacks, and can choose the wrong order."], "caution": "Some of these results are doubtful; see the notes after them.", "structure": {"cell": {"a": 8.685}, "sites": [["K", "8c", 0.25, 0.25, 0.25], ["Na", "2a", 0, 0, 0], ["Cd", "6b", 0, 0.5, 0.5], ["F", "12d", 0.25, 0, 0.5], ["F", "12e", 0.2561, 0, 0]], "relaxed_in": "r²SCAN", "starting_structure": "a calculated one from the Alexandria database"}, "values": {"magnetic_order": "ferromagnetic", "kind_of_order_is_decided_in_this_method": true, "net_moment_μB_per_formula_unit": 1.0, "magnetisation_T": 0.036, "site_moments_μB": {"Cd": 0.09, "F1": 0.06, "F2": 0.08}, "spin_polarisation_at_fermi_level_percent": -99, "whole_band_gap_of_the_insulating_spin_eV": 4.99, "list_of_orders": [{"order": "parallel spins", "energy_meV_per_magnetic_atom": 0}, {"order": "no moments", "energy_meV_per_magnetic_atom": 14.1}]}, "ground_state": {"method": "r²SCAN", "program": "dft", "energy_above_hull_meV_per_atom": 20}, "notes_on_the_results": {"notes": ["By their coarse meshes of k-points, the list's energies can be several meV off.", "The polarisation is averaged over about 0.1 eV, and is negative since it favours the minority spin.", "The pairs that F bridges at over 140° are Cd–F–Cd at 4.34 Å (180°).", "This is the lowest state found from five collinear starts. The list's distances and energies, per Cd, are from rougher runs with fewer k-points, on the structure relaxed from parallel spins. With the full k-points, and relaxed only where that promised a gain, the best other state lies 17.7 meV per Cd higher.", "The ground state's Fermi level lies about 0.1 eV below a gap of about 4.7 eV, with 1 hole between them for every 20 atoms. A functional without exact exchange, or a high symmetry, can spread out a carrier that the real crystal traps. It is a half-metal, with its gap in the majority spin."]}}